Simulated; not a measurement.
{"series": "infrared bands: on Si(100)-(2×1), with one NH₂ and one H on each dimer, and every NH₂ on the same side of the row: HfL₄ binds at N–H and loses L as HL", "what_changes": "the ligand L", "about": "These values are gathered from the members' own records, and the series may have further members that aren't given here. A pair of members is compared in the methods that have both. The methods disagree on it if two put it in opposite orders, each by more than any stated margin, and it's otherwise too close to tell if one is within that margin. Signs are counted likewise. A percentage is null where the mean size is within the margin. Agreement between methods doesn't show that they're right.", "quantities": [{"quantity": "the harmonic wavenumber of the mean N–H stretch of NH₂ on A and M, after the step, in cm⁻¹", "methods_and_checks": ["Plane-wave PAW DFT on slabs in VASP 6.6.1, with each method's force constants at its own minimum, for the atoms around the named group alone. In the quantity's name, M stands for an added group's central atom, A for one of the face's own atoms other than C, N, O or a chalcogen, and Hal for a halogen. A mean is over r²SCAN+rVV10's modes of that motion, by our code's assignment, whatever their phase or intensity, so neither it nor a highest mode need be where a member's band peaks. The other methods' modes are matched to those. Anharmonicity, which these values lack, lowers a stretch of H by about 4%, or more if it's hydrogen-bonded. Against 31 measured bands of groups on semiconductors, r²SCAN+rVV10's wavenumbers (with anharmonicity for stretches of H, and otherwise harmonic) are a median 0.6% off, or 12 cm⁻¹, with 12 too high. 30 are within 6%, and the worst is 7% off. Of 23 differences of 20 cm⁻¹ or more between like bands, 23 have the right sign, and their median error is 30%. That passed our marks, which were a median of 2.5%, nine in ten within 6%, four signs in five, and differences to 50%."], "members": [{"member": "Cl", "note": "Here it's the mean N–H stretch of NH₂ on Hf and Si.", "r²SCAN+rVV10": 3444.0, "rev-vdW-DF2": 3339.0, "PBEsol": 3358.0}, {"member": "NEtMe", "note": "Here it's the mean N–H stretch of NH₂ on Hf and Si.", "r²SCAN+rVV10": 3426.0, "rev-vdW-DF2": 3317.0, "PBEsol": 3342.0}], "agreement": {"margin": 10.0, "all methods": {"on_each_member's_sign": {"agree": 2, "disagree": 0}, "on_each_pair's_order": {"agree": 1, "disagree": 0}}, "rev-vdW-DF2 against r²SCAN+rVV10": {"on_each_member's_sign": {"agree": 2, "disagree": 0}, "on_each_pair's_order": {"agree": 1, "disagree": 0}, "mean_difference": -107.0, "mean_absolute_difference_as_percent_of_the_mean_size": 3.1, "mean_absolute_difference_in_changes_between_members_as_percent_of_their_mean_size": 22.2}, "PBEsol against r²SCAN+rVV10": {"on_each_member's_sign": {"agree": 2, "disagree": 0}, "on_each_pair's_order": {"agree": 1, "disagree": 0}, "mean_difference": -85.0, "mean_absolute_difference_as_percent_of_the_mean_size": 2.5, "mean_absolute_difference_in_changes_between_members_as_percent_of_their_mean_size": 11.1}}}, {"quantity": "the harmonic wavenumber of the mean N–H stretch of NH on A and M, after the step, in cm⁻¹", "methods_and_checks": ["Plane-wave PAW DFT on slabs in VASP 6.6.1, with each method's force constants at its own minimum, for the atoms around the named group alone. In the quantity's name, M stands for an added group's central atom, A for one of the face's own atoms other than C, N, O or a chalcogen, and Hal for a halogen. A mean is over r²SCAN+rVV10's modes of that motion, by our code's assignment, whatever their phase or intensity, so neither it nor a highest mode need be where a member's band peaks. The other methods' modes are matched to those. Anharmonicity, which these values lack, lowers a stretch of H by about 4%, or more if it's hydrogen-bonded. Against 31 measured bands of groups on semiconductors, r²SCAN+rVV10's wavenumbers (with anharmonicity for stretches of H, and otherwise harmonic) are a median 0.6% off, or 12 cm⁻¹, with 12 too high. 30 are within 6%, and the worst is 7% off. Of 23 differences of 20 cm⁻¹ or more between like bands, 23 have the right sign, and their median error is 30%. That passed our marks, which were a median of 2.5%, nine in ten within 6%, four signs in five, and differences to 50%."], "members": [{"member": "Cl", "note": "Here it's the mean N–H stretch of NH on Hf and Si.", "r²SCAN+rVV10": 3429.0, "rev-vdW-DF2": 3314.0, "PBEsol": 3315.0}, {"member": "NEtMe", "note": "Here it's the mean N–H stretch of NH on Hf and Si.", "r²SCAN+rVV10": 3469.0, "rev-vdW-DF2": 3364.0, "PBEsol": 3395.0}], "agreement": {"margin": 10.0, "all methods": {"on_each_member's_sign": {"agree": 2, "disagree": 0}, "on_each_pair's_order": {"agree": 1, "disagree": 0}}, "rev-vdW-DF2 against r²SCAN+rVV10": {"on_each_member's_sign": {"agree": 2, "disagree": 0}, "on_each_pair's_order": {"agree": 1, "disagree": 0}, "mean_difference": -110.0, "mean_absolute_difference_as_percent_of_the_mean_size": 3.2, "mean_absolute_difference_in_changes_between_members_as_percent_of_their_mean_size": 25.0}, "PBEsol against r²SCAN+rVV10": {"on_each_member's_sign": {"agree": 2, "disagree": 0}, "on_each_pair's_order": {"agree": 1, "disagree": 0}, "mean_difference": -94.0, "mean_absolute_difference_as_percent_of_the_mean_size": 2.7, "mean_absolute_difference_in_changes_between_members_as_percent_of_their_mean_size": 100.0}}}, {"quantity": "the harmonic wavenumber of the mean scissor of NH₂ on A and M, after the step, in cm⁻¹", "methods_and_checks": ["Plane-wave PAW DFT on slabs in VASP 6.6.1, with each method's force constants at its own minimum, for the atoms around the named group alone. In the quantity's name, M stands for an added group's central atom, A for one of the face's own atoms other than C, N, O or a chalcogen, and Hal for a halogen. A mean is over r²SCAN+rVV10's modes of that motion, by our code's assignment, whatever their phase or intensity, so neither it nor a highest mode need be where a member's band peaks. The other methods' modes are matched to those. Anharmonicity, which these values lack, lowers a stretch of H by about 4%, or more if it's hydrogen-bonded. Against 31 measured bands of groups on semiconductors, r²SCAN+rVV10's wavenumbers (with anharmonicity for stretches of H, and otherwise harmonic) are a median 0.6% off, or 12 cm⁻¹, with 12 too high. 30 are within 6%, and the worst is 7% off. Of 23 differences of 20 cm⁻¹ or more between like bands, 23 have the right sign, and their median error is 30%. That passed our marks, which were a median of 2.5%, nine in ten within 6%, four signs in five, and differences to 50%."], "members": [{"member": "Cl", "note": "Here it's the mean scissor of NH₂ on Hf and Si.", "r²SCAN+rVV10": 1537.0, "rev-vdW-DF2": 1494.0, "PBEsol": 1463.0}, {"member": "NEtMe", "note": "Here it's the mean scissor of NH₂ on Hf and Si.", "r²SCAN+rVV10": 1566.0, "rev-vdW-DF2": 1524.0, "PBEsol": 1496.0}], "agreement": {"margin": 10.0, "all methods": {"on_each_member's_sign": {"agree": 2, "disagree": 0}, "on_each_pair's_order": {"agree": 1, "disagree": 0}}, "rev-vdW-DF2 against r²SCAN+rVV10": {"on_each_member's_sign": {"agree": 2, "disagree": 0}, "on_each_pair's_order": {"agree": 1, "disagree": 0}, "mean_difference": -42.5, "mean_absolute_difference_as_percent_of_the_mean_size": 2.7, "mean_absolute_difference_in_changes_between_members_as_percent_of_their_mean_size": 3.4}, "PBEsol against r²SCAN+rVV10": {"on_each_member's_sign": {"agree": 2, "disagree": 0}, "on_each_pair's_order": {"agree": 1, "disagree": 0}, "mean_difference": -72.0, "mean_absolute_difference_as_percent_of_the_mean_size": 4.6, "mean_absolute_difference_in_changes_between_members_as_percent_of_their_mean_size": 13.8}}}, {"quantity": "the harmonic wavenumber of the highest heavy-atom stretch of NH on A and M, after the step, in cm⁻¹", "methods_and_checks": ["Plane-wave PAW DFT on slabs in VASP 6.6.1, with each method's force constants at its own minimum, for the atoms around the named group alone. In the quantity's name, M stands for an added group's central atom, A for one of the face's own atoms other than C, N, O or a chalcogen, and Hal for a halogen. A mean is over r²SCAN+rVV10's modes of that motion, by our code's assignment, whatever their phase or intensity, so neither it nor a highest mode need be where a member's band peaks. The other methods' modes are matched to those. Anharmonicity, which these values lack, lowers a stretch of H by about 4%, or more if it's hydrogen-bonded. Against 31 measured bands of groups on semiconductors, r²SCAN+rVV10's wavenumbers (with anharmonicity for stretches of H, and otherwise harmonic) are a median 0.6% off, or 12 cm⁻¹, with 12 too high. 30 are within 6%, and the worst is 7% off. Of 23 differences of 20 cm⁻¹ or more between like bands, 23 have the right sign, and their median error is 30%. That passed our marks, which were a median of 2.5%, nine in ten within 6%, four signs in five, and differences to 50%."], "members": [{"member": "Cl", "note": "Here it's the highest heavy-atom stretch of NH on Hf and Si.", "r²SCAN+rVV10": 835.0, "rev-vdW-DF2": 806.0, "PBEsol": 816.0}, {"member": "NEtMe", "note": "Here it's the highest heavy-atom stretch of NH on Hf and Si.", "r²SCAN+rVV10": 857.0, "rev-vdW-DF2": 827.0}], "agreement": {"margin": 10.0, "all methods": {"on_each_member's_sign": {"agree": 2, "disagree": 0}, "on_each_pair's_order": {"agree": 1, "disagree": 0}}, "rev-vdW-DF2 against r²SCAN+rVV10": {"on_each_member's_sign": {"agree": 2, "disagree": 0}, "on_each_pair's_order": {"agree": 1, "disagree": 0}, "mean_difference": -29.5, "mean_absolute_difference_as_percent_of_the_mean_size": 3.5, "mean_absolute_difference_in_changes_between_members_as_percent_of_their_mean_size": 4.5}}}, {"quantity": "the harmonic wavenumber of the highest heavy-atom stretch of NH₂ on A and M, after the step, in cm⁻¹", "methods_and_checks": ["Plane-wave PAW DFT on slabs in VASP 6.6.1, with each method's force constants at its own minimum, for the atoms around the named group alone. In the quantity's name, M stands for an added group's central atom, A for one of the face's own atoms other than C, N, O or a chalcogen, and Hal for a halogen. A mean is over r²SCAN+rVV10's modes of that motion, by our code's assignment, whatever their phase or intensity, so neither it nor a highest mode need be where a member's band peaks. The other methods' modes are matched to those. Anharmonicity, which these values lack, lowers a stretch of H by about 4%, or more if it's hydrogen-bonded. Against 31 measured bands of groups on semiconductors, r²SCAN+rVV10's wavenumbers (with anharmonicity for stretches of H, and otherwise harmonic) are a median 0.6% off, or 12 cm⁻¹, with 12 too high. 30 are within 6%, and the worst is 7% off. Of 23 differences of 20 cm⁻¹ or more between like bands, 23 have the right sign, and their median error is 30%. That passed our marks, which were a median of 2.5%, nine in ten within 6%, four signs in five, and differences to 50%."], "members": [{"member": "Cl", "note": "Here it's the highest heavy-atom stretch of NH₂ on Hf and Si.", "r²SCAN+rVV10": 660.0, "rev-vdW-DF2": 633.0, "PBEsol": 648.0}, {"member": "NEtMe", "note": "Here it's the highest heavy-atom stretch of NH₂ on Hf and Si.", "r²SCAN+rVV10": 716.0, "rev-vdW-DF2": 687.0, "PBEsol": 693.0}], "agreement": {"margin": 10.0, "all methods": {"on_each_member's_sign": {"agree": 2, "disagree": 0}, "on_each_pair's_order": {"agree": 1, "disagree": 0}}, "rev-vdW-DF2 against r²SCAN+rVV10": {"on_each_member's_sign": {"agree": 2, "disagree": 0}, "on_each_pair's_order": {"agree": 1, "disagree": 0}, "mean_difference": -28.0, "mean_absolute_difference_as_percent_of_the_mean_size": 4.1, "mean_absolute_difference_in_changes_between_members_as_percent_of_their_mean_size": 3.6}, "PBEsol against r²SCAN+rVV10": {"on_each_member's_sign": {"agree": 2, "disagree": 0}, "on_each_pair's_order": {"agree": 1, "disagree": 0}, "mean_difference": -17.5, "mean_absolute_difference_as_percent_of_the_mean_size": 2.5, "mean_absolute_difference_in_changes_between_members_as_percent_of_their_mean_size": 19.6}}}]}